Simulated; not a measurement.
{"series": "Core levels after a step on several surfaces: first GaEt₃ binds at X–H and loses Et as C₂H₆; and in this step NH₃ replaces the grafted group's Et with NH₂, releasing C₂H₆", "what_changes": "the surface", "about": "These values are gathered from the members' own records, and the series may have further members that aren't given here. A pair of members is compared in the methods that have both. The methods disagree on it if two put it in opposite orders, each by more than any stated margin, and it's otherwise too close to tell if one is within that margin. Signs are counted likewise. A percentage is null where the mean size is within the margin. Agreement between methods doesn't show that they're right.", "quantities": [{"quantity": "Ga 2p3/2 binding energy from the clean face's vacuum level, in eV", "methods_and_checks": ["Plane-wave PAW DFT in VASP 6.6.1, as the difference of total energies with and without a core hole, corrected on a surface for the hole's periodic images. Each functional takes the same structure, which r²SCAN+rVV10 in our DFT code relaxed, mostly from a learned potential's proposal. Each element's binding energies are tied to one measured line, so the functionals' agreement on their size shows little, and it's their changes between members that test them. The runs have a frozen core, and on our test molecules r²SCAN's 2p shifts of Al, Si, P and S were on average 6 to 7% larger than all-electron PySCF's, by up to 0.6 eV, and some metals' were off by as large a share or more. A small shift whose initial- and final-state parts nearly cancel can be off by a larger one. A member with unlike atoms of an element gives the sort that its note names. Unless the quantity names an element, that atom can be of another element from one member to the next, as the one that binds comes first. Outside metals each face has its own zero, its vacuum level, so a change of binding energy between faces includes that of their potentials, and spectra wouldn't show it as it stands. Members can differ in their site and coverage, and their own records have the known errors."], "members": [{"member": "α-cristobalite SiO₂(101) with 4.9 single silanols per nm²", "note": "2p3/2 of Ga in C2H7GaN, bonded to N and C, and to 2 O of the surface; its sort is unchecked against measurements", "r²SCAN": 1123.52, "HSE06": 1123.6, "PBEsol": 1123.36}, {"member": "β-Si₃N₄(0001) with 6.0 NH₂ and 6.0 NH per nm²", "note": "2p3/2 of Ga in C2H7GaN, bonded to N and C, and to 2 N of the surface; its sort is unchecked against measurements", "r²SCAN": 1120.68, "HSE06": 1120.7, "PBEsol": 1120.54}], "agreement": {"margin": 0.1, "all methods": {"on_each_member's_sign": {"agree": 2, "disagree": 0}, "on_each_pair's_order": {"agree": 1, "disagree": 0}}, "HSE06 against r²SCAN": {"on_each_member's_sign": {"agree": 2, "disagree": 0}, "on_each_pair's_order": {"agree": 1, "disagree": 0}, "mean_difference": 0.05, "mean_absolute_difference_as_percent_of_the_mean_size": 0.0, "mean_absolute_difference_in_changes_between_members_as_percent_of_their_mean_size": 2.1}, "PBEsol against r²SCAN": {"on_each_member's_sign": {"agree": 2, "disagree": 0}, "on_each_pair's_order": {"agree": 1, "disagree": 0}, "mean_difference": -0.15, "mean_absolute_difference_as_percent_of_the_mean_size": 0.0, "mean_absolute_difference_in_changes_between_members_as_percent_of_their_mean_size": 0.7}}}, {"quantity": "N 1s binding energy from the clean face's vacuum level, in eV", "methods_and_checks": ["Plane-wave PAW DFT in VASP 6.6.1, as the difference of total energies with and without a core hole, corrected on a surface for the hole's periodic images. Each functional takes the same structure, which r²SCAN+rVV10 in our DFT code relaxed, mostly from a learned potential's proposal. Each element's binding energies are tied to one measured line, so the functionals' agreement on their size shows little, and it's their changes between members that test them. The runs have a frozen core, and on our test molecules r²SCAN's 2p shifts of Al, Si, P and S were on average 6 to 7% larger than all-electron PySCF's, by up to 0.6 eV, and some metals' were off by as large a share or more. A small shift whose initial- and final-state parts nearly cancel can be off by a larger one. A member with unlike atoms of an element gives the sort that its note names. Unless the quantity names an element, that atom can be of another element from one member to the next, as the one that binds comes first. Outside metals each face has its own zero, its vacuum level, so a change of binding energy between faces includes that of their potentials, and spectra wouldn't show it as it stands. Members can differ in their site and coverage, and their own records have the known errors."], "members": [{"member": "α-cristobalite SiO₂(101) with 4.9 single silanols per nm²", "note": "1s of N in C2H7GaN, bonded to 2 H and Ga; its sort is unchecked against measurements", "r²SCAN": 404.37, "HSE06": 404.39, "PBEsol": 404.42}, {"member": "β-Si₃N₄(0001) with 6.0 NH₂ and 6.0 NH per nm²", "note": "1s of N in C2H7GaN, bonded to 2 H and Ga; its sort is unchecked against measurements", "r²SCAN": 401.22, "HSE06": 401.23, "PBEsol": 401.31}], "agreement": {"margin": 0.1, "all methods": {"on_each_member's_sign": {"agree": 2, "disagree": 0}, "on_each_pair's_order": {"agree": 1, "disagree": 0}}, "HSE06 against r²SCAN": {"on_each_member's_sign": {"agree": 2, "disagree": 0}, "on_each_pair's_order": {"agree": 1, "disagree": 0}, "mean_difference": 0.015, "mean_absolute_difference_as_percent_of_the_mean_size": 0.0, "mean_absolute_difference_in_changes_between_members_as_percent_of_their_mean_size": 0.3}, "PBEsol against r²SCAN": {"on_each_member's_sign": {"agree": 2, "disagree": 0}, "on_each_pair's_order": {"agree": 1, "disagree": 0}, "mean_difference": 0.07, "mean_absolute_difference_as_percent_of_the_mean_size": 0.0, "mean_absolute_difference_in_changes_between_members_as_percent_of_their_mean_size": 1.3}}}, {"quantity": "C 1s binding energy from the clean face's vacuum level, in eV", "methods_and_checks": ["Plane-wave PAW DFT in VASP 6.6.1, as the difference of total energies with and without a core hole, corrected on a surface for the hole's periodic images. Each functional takes the same structure, which r²SCAN+rVV10 in our DFT code relaxed, mostly from a learned potential's proposal. Each element's binding energies are tied to one measured line, so the functionals' agreement on their size shows little, and it's their changes between members that test them. The runs have a frozen core, and on our test molecules r²SCAN's 2p shifts of Al, Si, P and S were on average 6 to 7% larger than all-electron PySCF's, by up to 0.6 eV, and some metals' were off by as large a share or more. A small shift whose initial- and final-state parts nearly cancel can be off by a larger one. A member with unlike atoms of an element gives the sort that its note names. Unless the quantity names an element, that atom can be of another element from one member to the next, as the one that binds comes first. Outside metals each face has its own zero, its vacuum level, so a change of binding energy between faces includes that of their potentials, and spectra wouldn't show it as it stands. Members can differ in their site and coverage, and their own records have the known errors."], "members": [{"member": "α-cristobalite SiO₂(101) with 4.9 single silanols per nm²", "note": "1s of C in C2H7GaN, bonded to 2 H, C and Ga; its sort is unchecked against measurements", "r²SCAN": 289.95, "HSE06": 289.98, "PBEsol": 290.05}, {"member": "β-Si₃N₄(0001) with 6.0 NH₂ and 6.0 NH per nm²", "note": "1s of C in C2H7GaN, bonded to 2 H, C and Ga; its sort is unchecked against measurements", "r²SCAN": 287.95, "HSE06": 287.97, "PBEsol": 288.07}], "agreement": {"margin": 0.1, "all methods": {"on_each_member's_sign": {"agree": 2, "disagree": 0}, "on_each_pair's_order": {"agree": 1, "disagree": 0}}, "HSE06 against r²SCAN": {"on_each_member's_sign": {"agree": 2, "disagree": 0}, "on_each_pair's_order": {"agree": 1, "disagree": 0}, "mean_difference": 0.025, "mean_absolute_difference_as_percent_of_the_mean_size": 0.0, "mean_absolute_difference_in_changes_between_members_as_percent_of_their_mean_size": 0.5}, "PBEsol against r²SCAN": {"on_each_member's_sign": {"agree": 2, "disagree": 0}, "on_each_pair's_order": {"agree": 1, "disagree": 0}, "mean_difference": 0.11, "mean_absolute_difference_as_percent_of_the_mean_size": 0.0, "mean_absolute_difference_in_changes_between_members_as_percent_of_their_mean_size": 1.0}}}, {"quantity": "shift from the substrate's own line, of a surface atom that the species has changed, in eV", "methods_and_checks": ["Plane-wave PAW DFT in VASP 6.6.1, as the difference of total energies with and without a core hole, corrected on a surface for the hole's periodic images. Each functional takes the same structure, which r²SCAN+rVV10 in our DFT code relaxed, mostly from a learned potential's proposal. Each element's binding energies are tied to one measured line, so the functionals' agreement on their size shows little, and it's their changes between members that test them. The runs have a frozen core, and on our test molecules r²SCAN's 2p shifts of Al, Si, P and S were on average 6 to 7% larger than all-electron PySCF's, by up to 0.6 eV, and some metals' were off by as large a share or more. A small shift whose initial- and final-state parts nearly cancel can be off by a larger one. A member with unlike atoms of an element gives the sort that its note names. Unless the quantity names an element, that atom can be of another element from one member to the next, as the one that binds comes first. Outside metals each face has its own zero, its vacuum level, so a change of binding energy between faces includes that of their potentials, and spectra wouldn't show it as it stands. Members can differ in their site and coverage, and their own records have the known errors."], "members": [{"member": "α-cristobalite SiO₂(101) with 4.9 single silanols per nm²", "note": "1s of surface O bonded to Si, and to Ga of the species; its sort is unchecked against measurements", "r²SCAN": -1.12, "HSE06": -1.13, "PBEsol": -1.04}, {"member": "β-Si₃N₄(0001) with 6.0 NH₂ and 6.0 NH per nm²", "note": "1s of surface N bonded to 2 Si, and to Ga of the species; its sort is unchecked against measurements", "r²SCAN": -0.29, "HSE06": -0.25, "PBEsol": -0.24}], "agreement": {"margin": 0.1, "all methods": {"on_each_member's_sign": {"agree": 2, "disagree": 0}, "on_each_pair's_order": {"agree": 1, "disagree": 0}}, "HSE06 against r²SCAN": {"on_each_member's_sign": {"agree": 2, "disagree": 0}, "on_each_pair's_order": {"agree": 1, "disagree": 0}, "mean_difference": 0.015, "mean_absolute_difference_as_percent_of_the_mean_size": 3.5, "mean_absolute_difference_in_changes_between_members_as_percent_of_their_mean_size": 6.0}, "PBEsol against r²SCAN": {"on_each_member's_sign": {"agree": 2, "disagree": 0}, "on_each_pair's_order": {"agree": 1, "disagree": 0}, "mean_difference": 0.065, "mean_absolute_difference_as_percent_of_the_mean_size": 9.2, "mean_absolute_difference_in_changes_between_members_as_percent_of_their_mean_size": 3.6}}}]}